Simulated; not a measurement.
{"formula": "C6H6BNO4", "space_group": "P2_1/c", "property": "relaxed structure and formation energy", "method": {"name": "r²SCAN+rVV10", "program": "dft", "known_error": "On molecular and organic crystals with hydrogen in our tests, none with a Hubbard U, it put 14 formation energies 0.1 eV per atom below their measured enthalpies, and made volumes 5% too small, on average. Its competing phases and elements may have used any of our builds. Put on one zero, their energies agreed within 0.13 meV per atom in nine of ten, but about one magnetic run in fifty ended in another state."}, "notes": ["The hull is built from a list of measured and predicted phases of these elements, in the same method. Most of those were relaxed by a learned potential and then loosely by DFT, which in a few left the potential's cell as it was.", "The formation energy leaves out zero-point energy, which matters with so much hydrogen.", "The cohesive energy is relative to free atoms, and not to free molecules.", "An organic compound can lie far above the hull and still keep, since its bonds change only over high barriers.", "The groups are judged by their atoms' distances, and leave out bonds to metals.", "A label such as C1 counts that element's sites, in the structure's order.", "The formation energy is relative to graphite, H₂ molecules, α-rhombohedral B, O₂ molecules and N₂ molecules.", "Our list of phases has no other structure of this formula, so none was compared.", "In a crystal of molecules, the gap in r²SCAN+rVV10 was typically 35 to 45% narrower than by G₀W₀ in our tests."], "values": {"formation_energy_eV_per_atom": -0.459, "energy_above_hull_meV_per_atom": 405, "cohesive_energy_eV_per_atom": 5.06, "band_gap_eV": 2.66, "gap_is_direct": false, "least_direct_gap_eV": 2.71, "density_g_per_cm3": 1.6, "volume_Å3_per_atom": 9.61, "magnetic_order": "none", "covalent_groups_of_non_metals_per_formula_unit": {"C6H6BNO4": 1}, "dimensions_of_bonding": 0, "is_polar": false, "nearest_neighbours_Å": {"H–O": 0.97, "C–H": 1.08, "O–N": 1.22, "B–O": 1.35, "C–C": 1.39}, "neighbours": {"C1": "2 C at 1.39 Å and 1 N at 1.45 Å", "C2, C3, C4 and C6": "1 H at 1.08 to 1.09 Å and 2 C at 1.39 to 1.40 Å (C–C–C 118 to 122°)", "C5": "2 C at 1.39 and 1.40 Å (118° apart) and 1 B at 1.57 Å", "H1, H2, H4 and H5": "1 C at 1.08 to 1.09 Å", "H3 and H6": "1 O at 0.97 to 0.98 Å, facing 1 O at 1.77 to 1.81 Å (O–H···O 160 to 179°)", "B": "2 O at 1.35 and 1.37 Å (119° apart) and 1 C at 1.57 Å", "O1 and O2": "1 N at 1.22 to 1.24 Å", "O3 and O4": "1 H at 0.97 to 0.98 Å and 1 B at 1.35 to 1.37 Å", "N": "2 O at 1.22 and 1.24 Å (123° apart) and 1 C at 1.45 Å"}, "lowest_mixture_of_other_formulas": [{"formula": "(NH4)2B4O5(OH)4·2H2O", "space_group": "P2_1", "share_of_atoms": 0.333, "formation_energy_eV_per_atom": -1.398}, {"formula": "C", "share_of_atoms": 0.306}, {"formula": "NH4HCO3", "space_group": "Pccn", "share_of_atoms": 0.202, "formation_energy_eV_per_atom": -0.965, "structure_is_from": "the Materials Project"}, {"formula": "(NH4)4(CO3)(HCO3)2·H2O", "space_group": "Fmm2", "share_of_atoms": 0.093, "formation_energy_eV_per_atom": -0.915, "structure_is_from": "the Materials Project"}, {"formula": "NH4B3O5", "space_group": "C2/c", "share_of_atoms": 0.066, "formation_energy_eV_per_atom": -1.793, "structure_is_from": "the Materials Project"}], "energy_above_that_mixture_meV_per_atom": 405}, "measured": ["Measured at 150 K: a = 8.143 Å, b = 7.631 Å, c = 12.198 Å and β = 104.15° (Personal communication to COD, 2020; COD 3500096). The relaxed volume is 5.8% smaller. In the measured cell, the relaxed fractional coordinates put every atom but H within 0.10 Å of its measured place, and every H within 0.23 Å. A measured place of H is often rough, above all where it was found with X-rays, which hardly see H and put it too near the atom that it is bonded to.", "Measured: volume 10.21 Å³/atom (150 K, diffraction)."], "structure": {"cell": {"a": 8.013, "b": 7.522, "c": 11.745, "beta": 102.15}, "sites": [["C", "4e", 0.1063, 0.1607, 0.4364], ["C", "4e", 0.1447, 0.2371, 0.037], ["C", "4e", 0.1856, 0.5006, 0.9253], ["C", "4e", 0.268, 0.2002, 0.6292], ["C", "4e", 0.3059, 0.567, 0.0189], ["C", "4e", 0.3463, 0.037, 0.6202], ["H", "4e", 0.0804, 0.1124, 0.0431], ["H", "4e", 0.1504, 0.5722, 0.8439], ["H", "4e", 0.2429, 0.6613, 0.3622], ["H", "4e", 0.3025, 0.223, 0.2087], ["H", "4e", 0.441, 0.5116, 0.1937], ["H", "4e", 0.4326, 0.0803, 0.9066], ["B", "4e", 0.3916, 0.7457, 0.5138], ["O", "4e", 0.0481, 0.6382, 0.2521], ["O", "4e", 0.1176, 0.6541, 0.6437], ["O", "4e", 0.3415, 0.6296, 0.4227], ["O", "4e", 0.4807, 0.1977, 0.8967], ["N", "4e", 0.0276, 0.7203, 0.1588]], "relaxed_in": "r²SCAN+rVV10", "before_relaxation": {"source": "a measured one from the Crystallography Open Database", "space_group": "P2_1/c", "cell": {"a": 8.143, "b": 7.631, "c": 12.198, "beta": 104.15}, "sites": [["C", "4e", 0.1111, 0.1578, 0.4396], ["C", "4e", 0.1517, 0.2439, 0.0384], ["C", "4e", 0.1855, 0.5024, 0.9282], ["C", "4e", 0.2734, 0.1898, 0.6289], ["C", "4e", 0.3058, 0.5717, 0.0201], ["C", "4e", 0.3486, 0.028, 0.6199], ["H", "4e", 0.099, 0.134, 0.0449], ["H", "4e", 0.1509, 0.565, 0.8578], ["H", "4e", 0.258, 0.66, 0.3719], ["H", "4e", 0.307, 0.243, 0.1985], ["H", "4e", 0.4337, 0.517, 0.1848], ["H", "4e", 0.443, 0.094, 0.9057], ["B", "4e", 0.3898, 0.7435, 0.5141], ["O", "4e", 0.0438, 0.6444, 0.2467], ["O", "4e", 0.1056, 0.6499, 0.6418], ["O", "4e", 0.3393, 0.6314, 0.4242], ["O", "4e", 0.4832, 0.1939, 0.8977], ["N", "4e", 0.021, 0.7232, 0.1558]]}}, "notes_on_the_results": {"notes": ["DFT reaches this structure both by itself and after a learned potential has taken the relaxation's first steps. No distortion of lower symmetry was looked for, except any that an order of spins or orbitals brings, so the crystal may be unstable against one.", "Its volume ends 6% smaller than in the measured structure from which it began. The calculation leaves out thermal and zero-point expansion.", "The strongest bonds, judged by their lengths, form separate C₆H₆BO₄N groups, and the shortest contact between those is H–O at 1.77 Å. Between atoms other than H it is O–O at 2.75 Å.", "No moments survive from a start with parallel spins.", "The band gap is indirect, from the zone-boundary point k = (0.5, 0, 0) to Γ. The least direct gap lies at a point near k = (0.43, 0, −0.06). Here k is in the reciprocal axes of the conventional cell."]}, "run_times": {"relaxation_and_ground_state": ["The learned potential PET-MAD, first guess at the structure, which DFT may not use (72 atoms): 42 s on 4 vCPUs (AMD EPYC).", "r²SCAN+rVV10 single point, 2 runs (72 atoms, 12 k-points, spin-polarised): 29 s each on 16 vCPUs (Intel Xeon).", "r²SCAN+rVV10 relaxation, 5 runs (72 atoms): from 11 s (12 k-points, 8 steps) to 37 s (12 k-points, 7 steps) on 16 vCPUs, summing to 95 s.", "r²SCAN+rVV10 single point with band energies, 3 runs (72 atoms, 18 k-points): from 12 s (bands at 44 k-points) to 39 s (bands at 21 k-points) on 16 vCPUs, summing to 89 s.", "Together these used 67 vCPU-minutes."]}}